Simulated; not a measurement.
{"material": "amorphous Ga₂Ti₂O₇ on monolayer WS₂", "family": "amorphous insulators on monolayer channels", "design": {"channel": "WS2", "host": "Ga", "guest": "Ti", "share": 0.5, "nitrogen": 0}, "what": "one cell of amorphous Ga₂Ti₂O₇", "formula": "Ga20Ti20O70", "method": "Quenched from the melt with the learned potential PET-MAD, which also gave the vibrations, and relaxed with its cell in r²SCAN (our DFT code). The gap with vibrations is from one snapshot, so its difference from the gap at rest is noisy. A gap is at Γ. It passes over one filled level for every 20 anions, and up to as many empty ones that are spread over fewer than ten atoms. The optical permittivity is from r²SCAN in VASP.", "check_against_measurements": {"summary": "This method failed its check, against 20 barriers for holes by photoemission on MoS₂ and WS₂ of one or more layers. A change of insulator was 1.31 eV off (root mean square), where 0.5 was allowed and predicting no change gives 1.28. The values were 1.0 eV off, and the worst, one each of TiO₂ and ZnO, 2.5 eV. Three changes of channel on silica were 0.95 eV off, against 0.57. Six conduction edges by internal photoemission were from 0.4 eV too low to 1.4 eV too high. These figures are from before hydrogen was tethered to the anions in the melt. The channel's gap, which the barrier for electrons subtracts, is unchecked, as are the density, the permittivity and the bonds.", "properties": {}}, "caveats": ["By our own rule, a cell is partly crystallised if its cations' strongest Bragg peak is over half a perfect crystal's. Glassy ones have 0.15 to 0.4 of it, and some lie between.", "The hybrid's gaps of these glasses can miss those of real films by about 2 eV either way. Silica's is 9.9 eV against a measured 8.9 (Afanas'ev and Stesmans, 2000)."], "quench_ps": 13.8, "partly_crystallised": false, "density_g_cm3": 4.176, "optical_permittivity_zz": 4.177, "gap_ev": {"r2scan": 3.448, "hse06": 4.636, "dielectric_dependent_pbe0": 5.302, "dielectric_dependent_pbe0_with_vibrations": 5.308}, "cations": {"Ga": {"anions_around": 4.45, "median_bond_angstrom": 1.888}, "Ti": {"anions_around": 5.3, "median_bond_angstrom": 1.92}}, "largest_force_left_ev_angstrom": 0.056, "structure_from_learned_potential": {"lattice_angstrom": [[11.173, 0.0, 0.0], [0.0, 11.173, 0.0], [0.0, 0.0, 11.173]], "sites_fractional": [["Ga", 0.721, 0.0748, 0.3791], ["O", 0.8572, 0.4887, 0.871], ["O", 0.0272, 0.3731, 0.3206], ["Ga", 0.1942, 0.9816, 0.0069], ["O", 0.0829, 0.2708, 0.5712], ["O", 0.2591, 0.3916, 0.7189], ["O", 0.6572, 0.3982, 0.663], ["Ti", 0.5142, 0.1241, 0.6368], ["O", 0.4587, 0.0173, 0.7409], ["O", 0.8584, 0.0144, 0.2698], ["O", 0.6872, 0.116, 0.7118], ["O", 0.0752, 0.0104, 0.5529], ["O", 0.2348, 0.4922, 0.9507], ["O", 0.7001, 0.8065, 0.1777], ["Ti", 0.7208, 0.3953, 0.2299], ["Ga", 0.1343, 0.9857, 0.7102], ["Ti", 0.8346, 0.9075, 0.1318], ["O", 0.9589, 0.7029, 0.7882], ["Ga", 0.944, 0.0486, 0.9198], ["Ti", 0.1646, 0.6481, 0.549], ["O", 0.132, 0.2472, 0.899], ["Ga", 0.4672, 0.6781, 0.6462], ["Ga", 0.4248, 0.1243, 0.8792], ["O", 0.7575, 0.8329, 0.6599], ["Ti", 0.5276, 0.3258, 0.002], ["O", 0.4991, 0.7921, 0.0485], ["O", 0.9863, 0.1711, 0.1191], ["O", 0.5002, 0.7897, 0.7649], ["O", 0.7467, 0.2203, 0.2957], ["Ti", 0.1403, 0.2854, 0.7279], ["Ti", 0.9706, 0.5538, 0.7221], ["O", 0.8981, 0.9735, 0.7734], ["O", 0.2136, 0.1343, 0.6861], ["O", 0.3848, 0.1408, 0.533], ["Ga", 0.238, 0.935, 0.2534], ["Ga", 0.3352, 0.7422, 0.0534], ["O", 0.158, 0.6163, 0.7216], ["Ti", 0.9923, 0.0111, 0.4076], ["O", 0.2756, 0.0325, 0.392], ["O", 0.0356, 0.4062, 0.0427], ["O", 0.2174, 0.5424, 0.4308], ["Ti", 0.2128, 0.3394, 0.0061], ["Ga", 0.846, 0.814, 0.8116], ["O", 0.089, 0.6044, 0.2205], ["O", 0.3134, 0.7208, 0.8911], ["Ga", 0.7893, 0.0013, 0.6496], ["Ga", 0.3886, 0.3405, 0.3781], ["Ti", 0.3476, 0.6512, 0.3545], ["Ti", 0.6172, 0.4611, 0.5237], ["O", 0.1011, 0.0131, 0.8741], ["Ga", 0.4179, 0.3853, 0.6825], ["O", 0.6571, 0.3544, 0.8918], ["O", 0.3697, 0.2618, 0.9679], ["Ti", 0.8318, 0.1672, 0.1578], ["Ti", 0.2761, 0.5741, 0.8223], ["Ga", 0.5929, 0.7619, 0.9111], ["O", 0.8132, 0.5709, 0.6581], ["Ti", 0.0108, 0.472, 0.1954], ["O", 0.2369, 0.8641, 0.6942], ["O", 0.3577, 0.6254, 0.1658], ["O", 0.3405, 0.9874, 0.9252], ["O", 0.0597, 0.7383, 0.4738], ["O", 0.0377, 0.5217, 0.5665], ["O", 0.7669, 0.0517, 0.0649], ["O", 0.2424, 0.2958, 0.4289], ["O", 0.6443, 0.5661, 0.1955], ["O", 0.4665, 0.3869, 0.524], ["O", 0.2156, 0.3189, 0.1661], ["O", 0.0711, 0.1436, 0.3663], ["O", 0.4738, 0.2473, 0.7457], ["O", 0.8698, 0.1995, 0.8903], ["O", 0.9533, 0.92, 0.0249], ["Ti", 0.5375, 0.8517, 0.2206], ["O", 0.7012, 0.4239, 0.3975], ["O", 0.6364, 0.6132, 0.855], ["Ti", 0.7795, 0.6746, 0.2564], ["Ti", 0.4918, 0.5227, 0.1621], ["O", 0.8521, 0.5201, 0.2243], ["O", 0.602, 0.9825, 0.3064], ["O", 0.7379, 0.8333, 0.9305], ["O", 0.4063, 0.9514, 0.2336], ["O", 0.348, 0.6893, 0.5329], ["O", 0.836, 0.0298, 0.4953], ["O", 0.4246, 0.5429, 0.7376], ["O", 0.429, 0.4856, 0.3157], ["O", 0.4535, 0.2072, 0.3087], ["O", 0.473, 0.4793, 0.0026], ["O", 0.9124, 0.765, 0.2167], ["Ga", 0.3609, 0.8777, 0.796], ["Ga", 0.107, 0.4018, 0.462], ["O", 0.2452, 0.7669, 0.3204], ["O", 0.017, 0.3936, 0.7707], ["O", 0.0725, 0.9127, 0.306], ["O", 0.572, 0.1542, 0.9535], ["Ga", 0.7027, 0.1923, 0.8583], ["O", 0.2163, 0.8439, 0.0973], ["Ga", 0.0648, 0.7437, 0.3042], ["Ga", 0.7534, 0.698, 0.569], ["Ti", 0.2073, 0.1436, 0.507], ["Ga", 0.9443, 0.3511, 0.9202], ["O", 0.5646, 0.3547, 0.1612], ["O", 0.7816, 0.7, 0.4111], ["O", 0.2019, 0.0671, 0.1469], ["O", 0.5925, 0.0861, 0.4938], ["Ga", 0.1193, 0.1948, 0.2145], ["O", 0.7978, 0.3249, 0.1044], ["O", 0.4932, 0.7382, 0.3249], ["Ti", 0.4499, 0.0665, 0.3739], ["Ti", 0.7133, 0.4911, 0.7988], ["O", 0.5984, 0.6278, 0.56]]}, "structure_after_r2scan": {"lattice_angstrom": [[11.643, -0.112, -0.197], [-0.112, 11.082, -0.529], [-0.197, -0.529, 10.729]], "sites_fractional": [["Ga", 0.702, 0.0941, 0.3951], ["O", 0.8507, 0.4925, 0.8662], ["O", 0.0371, 0.3502, 0.3025], ["Ga", 0.1893, 0.9618, 0.0079], ["O", 0.1093, 0.2945, 0.5536], ["O", 0.2678, 0.3745, 0.7428], ["O", 0.6823, 0.3769, 0.6764], ["Ti", 0.522, 0.1367, 0.67], ["O", 0.4301, 0.03, 0.7414], ["O", 0.864, 0.006, 0.2457], ["O", 0.676, 0.1002, 0.7347], ["O", 0.0286, 0.9736, 0.554], ["O", 0.2347, 0.4977, 0.9649], ["O", 0.6921, 0.814, 0.1822], ["Ti", 0.7158, 0.3961, 0.2293], ["Ga", 0.1242, 0.9754, 0.6947], ["Ti", 0.8329, 0.8812, 0.1046], ["O", 0.951, 0.7066, 0.7592], ["Ga", 0.9685, 0.077, 0.9268], ["Ti", 0.1996, 0.6846, 0.5784], ["O", 0.1113, 0.2447, 0.8883], ["Ga", 0.4821, 0.6634, 0.6547], ["Ga", 0.4092, 0.101, 0.9081], ["O", 0.7543, 0.8408, 0.6735], ["Ti", 0.5147, 0.3168, 0.9828], ["O", 0.5044, 0.8001, 0.044], ["O", 0.9893, 0.1536, 0.1004], ["O", 0.5069, 0.798, 0.7695], ["O", 0.7396, 0.2121, 0.2949], ["Ti", 0.1328, 0.2904, 0.7219], ["Ti", 0.9501, 0.5501, 0.6867], ["O", 0.9035, 0.9903, 0.7742], ["O", 0.1854, 0.1284, 0.6652], ["O", 0.3799, 0.201, 0.5664], ["Ga", 0.2331, 0.9263, 0.2595], ["Ga", 0.346, 0.7512, 0.0469], ["O", 0.1681, 0.6011, 0.7155], ["Ti", 0.9826, 0.0024, 0.4012], ["O", 0.2879, 0.0355, 0.4057], ["O", 0.0322, 0.4129, 0.0402], ["O", 0.2285, 0.5568, 0.4494], ["Ti", 0.2055, 0.3409, 0.0013], ["Ga", 0.8668, 0.8333, 0.8253], ["O", 0.0613, 0.5897, 0.2467], ["O", 0.3227, 0.7155, 0.8771], ["Ga", 0.7902, 0.0033, 0.653], ["Ga", 0.4025, 0.3534, 0.3759], ["Ti", 0.3659, 0.6625, 0.3641], ["Ti", 0.6505, 0.4643, 0.5471], ["O", 0.1095, 0.0048, 0.8706], ["Ga", 0.4098, 0.3653, 0.6624], ["O", 0.6714, 0.3389, 0.9307], ["O", 0.3557, 0.2512, 0.9649], ["Ti", 0.8391, 0.156, 0.1646], ["Ti", 0.2788, 0.5556, 0.8224], ["Ga", 0.6003, 0.761, 0.9103], ["O", 0.7965, 0.5615, 0.6177], ["Ti", 0.9798, 0.4571, 0.1965], ["O", 0.2312, 0.8522, 0.6836], ["O", 0.3813, 0.6453, 0.1627], ["O", 0.337, 0.9615, 0.9386], ["O", 0.079, 0.7406, 0.5048], ["O", 0.0118, 0.5145, 0.5406], ["O", 0.7628, 0.0773, 0.0352], ["O", 0.2548, 0.3101, 0.408], ["O", 0.6422, 0.5715, 0.1888], ["O", 0.4921, 0.402, 0.5226], ["O", 0.2127, 0.3071, 0.1558], ["O", 0.0778, 0.1265, 0.3719], ["O", 0.4972, 0.2781, 0.7698], ["O", 0.874, 0.2106, 0.8811], ["O", 0.9408, 0.9156, 0.9907], ["Ti", 0.538, 0.849, 0.2244], ["O", 0.6978, 0.4225, 0.3964], ["O", 0.6273, 0.6039, 0.8492], ["Ti", 0.7734, 0.6831, 0.2495], ["Ti", 0.4933, 0.5259, 0.1542], ["O", 0.8371, 0.5242, 0.246], ["O", 0.5937, 0.9976, 0.3005], ["O", 0.7455, 0.8251, 0.9396], ["O", 0.4004, 0.9402, 0.2338], ["O", 0.3699, 0.7103, 0.544], ["O", 0.8187, 0.0426, 0.4937], ["O", 0.414, 0.5346, 0.7229], ["O", 0.422, 0.4961, 0.3071], ["O", 0.4502, 0.2073, 0.3023], ["O", 0.4683, 0.4747, 0.9875], ["O", 0.8915, 0.7485, 0.1655], ["Ga", 0.3611, 0.8647, 0.7878], ["Ga", 0.1212, 0.4231, 0.4468], ["O", 0.253, 0.7676, 0.3325], ["O", 0.0141, 0.4018, 0.7537], ["O", 0.0694, 0.8902, 0.3042], ["O", 0.5566, 0.1462, 0.9607], ["Ga", 0.7138, 0.1682, 0.9018], ["O", 0.2144, 0.8272, 0.0933], ["Ga", 0.0914, 0.7312, 0.3349], ["Ga", 0.7497, 0.7078, 0.5641], ["Ti", 0.2275, 0.1713, 0.5001], ["Ga", 0.9444, 0.3618, 0.9005], ["O", 0.5621, 0.3561, 0.1524], ["O", 0.7908, 0.7368, 0.409], ["O", 0.1943, 0.0556, 0.1586], ["O", 0.5708, 0.1037, 0.5045], ["Ga", 0.1128, 0.1959, 0.2179], ["O", 0.8303, 0.3247, 0.1355], ["O", 0.5011, 0.7539, 0.347], ["Ti", 0.4485, 0.0706, 0.3661], ["Ti", 0.7025, 0.4649, 0.8308], ["O", 0.6019, 0.6293, 0.5547]]}, "run_times": ["r²SCAN and HSE06 on the channel in our DFT code, 2 runs (3 to 12 atoms): 22 to 28 s each on 16 vCPUs (AMD EPYC, Intel Xeon).", "melt, quench and vibrations of the glass with PET-MAD, 6 runs (110 atoms): 2,395 to 4,242 s each on 4 vCPUs (AMD EPYC).", "r²SCAN relaxation of the glass in our DFT code, 6 runs (110 atoms): 220 to 949 s each on 16 vCPUs (AMD EPYC, Intel Xeon).", "levels of the glass in our DFT code, once with HSE06 and twice with dielectric-dependent PBE0, 6 runs (110 atoms): 337 to 811 s each on 16 vCPUs (AMD EPYC, Intel Xeon).", "melt and quench of the film with PET-MAD, 16 runs (133 atoms): 2,153 to 2,574 s each on 4 vCPUs (AMD EPYC).", "relaxation of the sheet on the film with PET-MAD and D3, 16 runs (169 atoms): 456 to 1,053 s each on 4 vCPUs (AMD EPYC).", "r²SCAN+rVV10 relaxation of the stack in our DFT code, 16 runs (169 atoms): 63 to 134 s each on 16 vCPUs (AMD EPYC, Intel Xeon)."]}